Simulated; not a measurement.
{"formula": "Y3Mg3PdGa2", "space_group": "P-62m", "property": "surface energy and work function", "of": {"face": "(1 0 -1 0)", "terminations": ["half a plane of Mg, with Ga at 0.59 Å beneath it as cut", "half a plane of Mg, with YMgPd at 1.52 Å beneath it as cut"]}, "method": {"name": "r²SCAN on a slab", "program": "dft", "known_error": "In our r²SCAN tests, work functions were 0.2 eV too low on average and up to 0.7 (37 faces of 16 crystals), and five elements' mean surface energies within 21% of measurement; compounds' are untested."}, "notes": ["The surface stress is rough: in our test on one face of a metal, it went from 0.8 to 1.9 N/m with the mesh and the thickness.", "The cut leaves half of one plane on each side, and a face that ends in a whole plane can have very different values.", "The cut breaks 15.8 Y–Mg (3.32 to 3.41 Å), 6.3 Mg–Ga (2.85 Å), 6.3 Y–Ga (3.08 Å), 3.2 Mg–Mg (3.04 Å), 3.2 Mg–Pd (2.78 Å) and 3.2 Y–Pd (3.04 Å) bonds per nm², for the two new faces together.", "The slab's two sides differ, so its energy and stress are their means, and any pair of numbers is in the order of the terminations.", "The slab is bare and stoichiometric. A learned potential (PET-OMat) chose its cut and starting positions, from which r²SCAN relaxed it, with its middle held. A reconstruction may have been missed, and no other thickness was tried."], "values": {"mean_surface_energy_J_per_m2": 1.29, "work_function_eV": [3.78, 3.4], "mean_tensile_surface_stress_averaged_over_directions_N_per_m": 0.7, "outer_atoms_move_out_from_slab_middle_A": [{"Mg": 0.0}, {"Mg": -0.06}]}, "structure": {"cell": {"a": 7.324, "c": 4.312}, "sites": [["Y", "3f", 0.4152, 0, 0], ["Mg", "3g", 0.7601, 0, 0.5], ["Pd", "1a", 0, 0, 0], ["Ga", "2d", "1/3", "2/3", 0.5]], "relaxed_in": "r²SCAN", "starting_structure": "a calculated one from the Open Quantum Materials Database", "slab": {"atoms": 36, "thickness_A": 12.7, "surface_cell": {"a": 4.31, "b": 14.65, "gamma": 90.0}}}, "ground_state": {"method": "r²SCAN", "program": "dft", "energy_above_hull_meV_per_atom": 0, "magnetic_order": "none"}, "notes_on_the_results": {"notes": ["Another cut of this face gives 1.28 J/m², as the mean of its two sides.", "Another cut of this face gives 1.4 J/m²."]}, "run_times": {"this_property": ["The learned potential PET-OMat, first guess at the structure, which DFT may not use (9 atoms): 7 s on 4 vCPUs (AMD EPYC).", "The learned potential PET-OMat, screening and relaxations of candidate slabs, 3 runs (at most 112 atoms): from 20 s (1 face) to 3.4 min (11 faces) on 16 vCPUs (AMD EPYC), summing to 4.3 min.", "r²SCAN relaxation in a fixed cell, 6 runs (cell with vacuum): from 16 s (27 atoms, 25 k-points, 4 steps) to 1.8 min (54 atoms, 18 k-points, 5 steps) on 16 vCPUs (AMD EPYC), summing to 4.5 min.", "r²SCAN single point, 8 runs: from 37 s (27 atoms, 65 k-points, cell with vacuum) to 99 s (54 atoms, 39 k-points, cell with vacuum) on 16 vCPUs, summing to 8.2 min.", "r²SCAN single point, 3 runs (9 atoms): from 53 s (1,024 k-points) to 2.3 min (1,144 k-points) on 4 vCPUs (Intel Xeon), summing to 5.3 min.", "Together these used 4.9 vCPU-hours.", "These runs were for 6 cuts of its faces together."]}}